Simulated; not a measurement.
{"material": "A free film of polar orthorhombic (Pca2₁) Hf0.5Zr0.5O2 with (010) faces, 6 layers of cations thick, in a 2×1 cell, at its crystal's own lattice, bare, doped with 1 × (1 Si for Hf) in the cell", "series": ["A free film of Hf0.5Zr0.5O2, 6 layers of cations thick, with 4 in each, at its crystal's own lattice, doped with 1 × (1 Si for Hf) in the cell. What changes is the phase and its face.", "A free film of a compound in the phase polar orthorhombic (Pca2₁) with (010) faces, 6 layers of cations thick, in a 2×1 cell, at its crystal's own lattice, bare, doped with 1 × (1 Si for the host's cation) in the cell. What changes is the compound.", "A free film of polar orthorhombic (Pca2₁) Hf0.5Zr0.5O2 with (010) faces, 6 layers of cations thick, in a 2×1 cell, at its crystal's own lattice, bare, doped with 1 × (a dopant's neutral group) in the cell. What changes is the dopant."], "method": "Plane-wave PAW DFT in VASP 6.6.1, with static nuclei and a 600 eV cutoff, on a neutral periodic film of Zr12Hf11SiO48 with 14 Å of vacuum and a dipole correction. It was cut from the crystal's r²SCAN+rVV10 structure (indexed on a cell of 5.248, 5.039 and 5.061 Å at 90.0°, 90.2° and 90.0°), with a face of 10.123 × 5.248 Å at 90.2°. Hf and Zr fill alternate planes, which cross the film. Energies are on a 1×2 k-mesh that is shifted off Γ. Levels are on a 1×2 one with Γ, which can miss a band's edge, and so are HSE06's energies, as differences from r²SCAN+rVV10's. One-shot HSE06 is HSE06's energy and levels on r²SCAN+rVV10's orbitals, without self-consistency. There is no vibrational energy, substrate or electrode. The cell has 24 cation sites, 4 in each layer, so the dopants aren't dilute. At each depth the learned potential PET-MAD, with an electrostatic term of ours, searched their sites and surroundings, from the undoped film's r²SCAN+rVV10 structure. The dopants stay in the named layers of cations, or for an anion beside them, and anything that only balances their charge may lie about a layer further. The middle is only 2 layers under a face's, so it isn't the bulk. It is both central layers, which dopants may share, so the sign of the vacuum's step there can depend on which the search took. A dopant may also take a Zr's place, and that Zr then takes a nearby Hf's in its layer. r²SCAN+rVV10 relaxed the lowest few, with every atom free and steps from PET-MAD, and the other functionals' values are single points on the lowest that keeps the phase, or failing that the lowest. For the solution energy the undoped film takes up 1 cation of α-cristobalite and gives off 1 cation of monoclinic HfO2. By our own mark, a doped film keeps its phase if the bonds of the half of its cations that lie furthest from the dopants are, as vectors, within 0.16 Å of the undoped film's on average.", "known_errors": ["r²SCAN+rVV10's segregation energies, against 4 estimated from annealed surfaces (Y in ZrO2 and Al2O3, Ca in MgO and Mg in Al2O3): 143% off on average (our mark is 50%), and 3 are too large in size; 4 of 4 have the right sign. This missed our marks. Their trends across dopants, and the solution energies, are unchecked.", "The crystals' ionisation energies in HSE06, one-shot or self-consistent, against 9 from photoemission on oxides and GaN: 7% off on average (our mark is 10%), and 3 are too large in size; the changes between them are 71% off (mark 50%), and 24 of 27 go the right way. This missed our marks.", "A search with twice the effort, from another seed, found a lower form, by over 0.05 eV a cell, in 3 of 35 of the dopants' depths that keep their phase. The largest gain was 1.05 eV a cell, or 70% of their mean solution energy.", "In PBEsol, Quantum ESPRESSO's energies for each area differ from VASP's by 1.1% on average, in 82 of our bare films.", "On average over the 306 of our bare Hf0.5Zr0.5O2 films that had both, one-shot HSE06 differs from self-consistent HSE06 by 0.2% in the energy for each area, +0.05 eV (+0.6%) in the ionisation energy and +0.13 eV (+2.4%) in the gap.", "A dopant's own empty level may be further off. One-shot gaps are wider than self-consistent ones by 10% in TiO2, 32% in CeO2, and within 5% of them in our other compounds that had both.", "A doped film often has several nearly tied forms, and which is lowest can change the vacuum's step by 1 eV, or as much as its whole size."], "doubts": ["Some of these results are doubtful; see the notes after them."], "thickness_at_the_crystal's_density_nm": 1.51, "segregation_energy_eV_per_Si": {"about": "The film's energy with the dopants there, over that with them in its middle.", "in the top layer": {"r²SCAN+rVV10": -1.041, "r²SCAN": -1.089, "PBEsol": -0.914, "LDA": -0.94, "one-shot HSE06": -1.292, "methods_agree_on_the_sign": "yes"}, "in the second layer": {"r²SCAN+rVV10": -0.904, "r²SCAN": -0.913, "PBEsol": -0.848, "LDA": -0.933, "one-shot HSE06": -1.002, "methods_agree_on_the_sign": "yes"}}, "about_the_edges": "Against the vacuum beside each face. The film's own edges are its last filled and first empty levels, wherever in the film they lie.", "the_undoped_film's_own_edges_eV": {"r²SCAN+rVV10": {"top": {"ionisation_energy": 8.07, "electron_affinity": 3.9}, "bottom": {"ionisation_energy": 8.07, "electron_affinity": 3.9}, "gap": 4.18}, "one-shot HSE06": {"top": {"ionisation_energy": 8.84, "electron_affinity": 3.45}, "bottom": {"ionisation_energy": 8.84, "electron_affinity": 3.45}, "gap": 5.4}}, "about_the_sites": "Coordinations are Hoppe's effective ones, with their weighted bond lengths, and charges are Bader's.", "with_the_dopants": {"in the top layer": {"search": "PET-MAD relaxed 178 starts, of which 0 left the phase, and r²SCAN+rVV10 relaxed 2. Of PET-MAD's starts, 4 came from the forms that like dopants or hosts take. The others ended +0.18 eV from this one.", "r²SCAN+rVV10_change_in_the_bonds_far_from_them_A": 0.01, "that_change_in_each_layer_from_the_top_A": [0.45, 0.23, 0.06, 0.02, 0.01, 0.0], "solution_energy_eV_per_Si": {"r²SCAN+rVV10": -0.261, "r²SCAN": -0.205, "PBEsol": -0.221, "LDA": -0.287, "one-shot HSE06": -0.208, "methods_agree_on_the_sign": "yes"}, "change_from_the_undoped_film_in_the_top's_vacuum_over_the_bottom's_eV": {"r²SCAN+rVV10": -0.17, "r²SCAN": -0.16, "PBEsol": -0.15, "LDA": -0.15}, "the_film's_own_edges_eV": {"r²SCAN+rVV10": {"top": {"ionisation_energy": 7.9, "electron_affinity": 3.72}, "bottom": {"ionisation_energy": 8.07, "electron_affinity": 3.88}, "gap": 4.19}, "one-shot HSE06": {"top": {"ionisation_energy": 8.67, "electron_affinity": 3.26}, "bottom": {"ionisation_energy": 8.84, "electron_affinity": 3.43}, "gap": 5.41}}, "r²SCAN+rVV10_sites": [{"what": "Si", "depth_under_the_top_layer_A": -0.13, "coordination": 4.0, "bond_A": 1.639, "bader_charge_e": 3.21}]}, "in the second layer": {"search": "PET-MAD relaxed 201 starts, of which 5 left the phase, and r²SCAN+rVV10 relaxed 2. Of PET-MAD's starts, 3 came from the forms that like dopants or hosts take. The others ended +0.70 eV from this one.", "r²SCAN+rVV10_change_in_the_bonds_far_from_them_A": 0.04, "that_change_in_each_layer_from_the_top_A": [0.23, 0.37, 0.17, 0.07, 0.03, 0.01], "solution_energy_eV_per_Si": {"r²SCAN+rVV10": -0.124, "r²SCAN": -0.028, "PBEsol": -0.155, "LDA": -0.28, "one-shot HSE06": 0.083, "methods_agree_on_the_sign": "no"}, "change_from_the_undoped_film_in_the_top's_vacuum_over_the_bottom's_eV": {"r²SCAN+rVV10": 0.13, "r²SCAN": 0.13, "PBEsol": 0.12, "LDA": 0.12}, "the_film's_own_edges_eV": {"r²SCAN+rVV10": {"top": {"ionisation_energy": 8.23, "electron_affinity": 4.39}, "bottom": {"ionisation_energy": 8.1, "electron_affinity": 4.25}, "gap": 3.84}, "one-shot HSE06": {"top": {"ionisation_energy": 9.0, "electron_affinity": 3.93}, "bottom": {"ionisation_energy": 8.87, "electron_affinity": 3.8}, "gap": 5.07}}, "r²SCAN+rVV10_sites": [{"what": "Si", "depth_under_the_top_layer_A": 2.8, "coordination": 4.8, "bond_A": 1.713, "bader_charge_e": 3.22}]}, "in the middle": {"search": "PET-MAD relaxed 178 starts, of which 0 left the phase, and r²SCAN+rVV10 relaxed 3. Of PET-MAD's starts, 4 came from the forms that like dopants or hosts take. The others ended +0.16 and +0.45 eV from this one.", "r²SCAN+rVV10_change_in_the_bonds_far_from_them_A": 0.15, "that_change_in_each_layer_from_the_top_A": [0.18, 0.35, 0.47, 0.42, 0.12, 0.05], "solution_energy_eV_per_Si": {"r²SCAN+rVV10": 0.78, "r²SCAN": 0.884, "PBEsol": 0.693, "LDA": 0.653, "one-shot HSE06": 1.084, "methods_agree_on_the_sign": "yes"}, "change_from_the_undoped_film_in_the_top's_vacuum_over_the_bottom's_eV": {"r²SCAN+rVV10": 0.18, "r²SCAN": 0.18, "PBEsol": 0.17, "LDA": 0.17}, "the_film's_own_edges_eV": {"r²SCAN+rVV10": {"top": {"ionisation_energy": 8.15, "electron_affinity": 4.29}, "bottom": {"ionisation_energy": 7.97, "electron_affinity": 4.11}, "gap": 3.86}, "one-shot HSE06": {"top": {"ionisation_energy": 8.92, "electron_affinity": 3.82}, "bottom": {"ionisation_energy": 8.74, "electron_affinity": 3.64}, "gap": 5.1}}, "r²SCAN+rVV10_sites": [{"what": "Si", "depth_under_the_top_layer_A": 7.8, "coordination": 4.9, "bond_A": 1.74, "bader_charge_e": 3.21}]}}, "r²SCAN+rVV10_structure_with_the_dopants_in_the_top_layer": {"cell_A": [[10.123, 0.0, 0.0], [-0.019, 5.248, 0.0], [0.0, 0.0, 29.0]], "fractional_positions": {"O": "0.9662 0.3711 0.7586; 0.5160 0.8774 0.7578; 0.2161 0.7283 0.7528; 0.6830 0.4740 0.7515; 0.7150 0.8953 0.6982; 0.2336 0.2154 0.6906; 0.4935 0.6258 0.6865; 0.9787 0.2054 0.6758; 0.9964 0.7087 0.6732; 0.4759 0.1260 0.6706; 0.7418 0.3783 0.6654; 0.2488 0.7076 0.6632; 0.2921 0.0975 0.6015; 0.8139 0.1163 0.5974; 0.5470 0.3487 0.5973; 0.0669 0.3031 0.5955; 0.0373 0.7890 0.5828; 0.5561 0.8494 0.5790; 0.7918 0.6240 0.5751; 0.3105 0.5990 0.5741; 0.2530 0.2406 0.5070; 0.7519 0.2534 0.5068; 0.0048 0.2090 0.5067; 0.5035 0.2139 0.5062; 0.0056 0.7113 0.4954; 0.5035 0.7139 0.4942; 0.2521 0.7483 0.4940; 0.7532 0.7441 0.4928; 0.8120 0.1037 0.4278; 0.2975 0.1112 0.4254; 0.0661 0.3530 0.4254; 0.5406 0.2957 0.4187; 0.5706 0.8085 0.4061; 0.0505 0.8376 0.4020; 0.3103 0.6039 0.4006; 0.8055 0.5967 0.3983; 0.9999 0.2401 0.3393; 0.7508 0.2142 0.3383; 0.2544 0.8581 0.3301; 0.5002 0.2137 0.3271; 0.4933 0.7084 0.3269; 0.0036 0.7364 0.3151; 0.7459 0.7349 0.3142; 0.2331 0.3635 0.3061; 0.7164 0.2714 0.2524; 0.9958 0.2572 0.2480; 0.4981 0.8290 0.2421; 0.2154 0.8426 0.2414", "Si": "0.6086 0.7009 0.7253", "Zr": "0.8136 0.2328 0.7245; 0.3561 0.9048 0.7165; 0.3741 0.4164 0.6369; 0.9054 0.4719 0.6248; 0.3775 0.9471 0.5447; 0.8769 0.9463 0.5394; 0.3737 0.4480 0.4601; 0.8842 0.4491 0.4572; 0.4092 0.9710 0.3744; 0.8740 0.9368 0.3669; 0.8677 0.4186 0.2885; 0.3484 0.6547 0.2746", "Hf": "0.1062 0.4922 0.7167; 0.1140 0.9898 0.6382; 0.6373 0.0590 0.6325; 0.6233 0.5170 0.5404; 0.1347 0.5059 0.5399; 0.6318 0.0129 0.4623; 0.1253 0.0125 0.4591; 0.6215 0.4930 0.3643; 0.1342 0.5396 0.3641; 0.1175 0.0548 0.2859; 0.6186 0.0018 0.2847"}}, "notes_on_the_results": {"doubts": ["PET-MAD hasn't shown that the film with the dopants in the middle returns to its phase with the host's own atoms put back, so its values may include a lasting rearrangement of the host."]}, "run_times": ["a crystal's r²SCAN+rVV10 relaxation in VASP, with steps from PET-MAD, 6 runs (12 to 24 atoms): 246 to 776 s each on 16 vCPUs (AMD EPYC, Intel Xeon).", "a search of the faces with the learned potential PET-MAD, 4 runs (36 to 72 atoms): 166 to 295 s each on 16 vCPUs (AMD EPYC, Intel Xeon).", "a film's r²SCAN+rVV10 relaxation in VASP, with steps from PET-MAD, 12 runs (36 to 72 atoms): 577 to 1,387 s each on 16 vCPUs (AMD EPYC, Intel Xeon).", "a search of the dopants' sites with the learned potential PET-MAD, 6 runs (72 atoms): 154 to 637 s each on 32 vCPUs (AMD EPYC).", "a search of the dopants' sites with the learned potential PET-MAD, 8 runs (72 atoms): 18 to 126 s each on 8 vCPUs (AMD EPYC, Intel Xeon).", "a film's single points in VASP, in r²SCAN+rVV10, r²SCAN, PBEsol and the LDA, with Bader's charges by critic2, 4 runs (72 atoms): 1,432 to 1,837 s each on 16 vCPUs (AMD EPYC, Intel Xeon).", "a film's one-shot HSE06 single point in VASP, after one in r²SCAN+rVV10, 4 runs (72 atoms): 689 to 1,150 s each on 16 vCPUs (AMD EPYC).", "a crystal's single points in VASP, in r²SCAN+rVV10, r²SCAN, PBEsol and the LDA, with Bader's charges by critic2, 2 runs (12 to 24 atoms): 203 to 301 s each on 8 vCPUs (AMD EPYC).", "a crystal's one-shot HSE06 single point in VASP, after one in r²SCAN+rVV10 (24 atoms): 190 s on 16 vCPUs (AMD EPYC).", "a crystal's r²SCAN+rVV10 relaxation in VASP, with steps from PET-MAD (12 atoms): 447 s on 8 vCPUs (AMD EPYC).", "a crystal's one-shot HSE06 single point in VASP, after one in r²SCAN+rVV10, 2 runs (12 atoms): 104 to 135 s each on 8 vCPUs (AMD EPYC).", "a crystal's single points in VASP, in r²SCAN+rVV10, r²SCAN, PBEsol and the LDA, with Bader's charges by critic2 (12 atoms): 176 s on 16 vCPUs (AMD EPYC)."]}